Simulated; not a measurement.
{"formula": "Gd2MoO6", "space_group": "C2/c", "property": "thermal expansion", "method": {"name": "the quasi-harmonic approximation to first order (Grüneisen's relation), by finite displacements in r²SCAN", "program": "The DFT code for the forces and stresses, with our own scripts for the phonons and their sums", "known_error": "In our test of r²SCAN on 31 insulators without moments, mostly simple and all bonded in three dimensions, the mean coefficient near 300 K was typically 9% from the measured one, and nine in ten were within 20%, while the seven whose axes were compared, all uniaxial, were typically 1 × 10⁻⁶/K off along an axis and 4 at worst, which a crystal that expands more may exceed."}, "notes": ["The phonons are frozen waves at 2 special wavevectors, in supercells of up to 72 atoms, with the crystal pulled and pushed by up to 0.8%.", "The modes and the stiffness are kept as at 0 K, so above 300 K a real crystal's coefficient usually rises further than these do.", "The full quasi-harmonic approximation, which lets the crystal soften as it swells, tends to overshoot in insulators. Here the full approximation takes each frequency as a straight line in the strain. In our test on seven cubic crystals, a fifth to a third of its rise over the first-order value came from that simplification.", "The listed modes are at the volume of 0 K, and their Grüneisen parameters are for pressure from all sides. A single mode's is less sure than a group's, above all at a low frequency.", "Left out are defects, melting and other changes of phase, and any anharmonicity beyond the modes' shift with strain.", "The spins are held in their order of 0 K at every temperature, so the change of volume as that order is lost, as in Invar, is left out too, as is their heat capacity.", "Heat's excitation of an ion's low-lying d or f levels isn't calculated, so where such levels are unequally filled the axes can be far off.", "A mean coefficient is over the directions, and at one temperature unless a range is named. The bulk moduli are Reuss's bound. Those at 0 and 300 K are the static lattice's at those temperatures' volumes, so they have only the softening that comes from swelling. The modes are grouped by frequency, and their Grüneisen parameters are weighted by heat capacity. Those, the thermal pressures and any compliances are at the volume of 0 K with zero-point motion, and the mean coefficient is the thermal pressure over three times the modulus there.", "Wavevectors q are in the reciprocal axes of the conventional cell.", "The remaining notes are on the crystal's structure and ground state.", "The gap in r²SCAN is typically 20 to 30% too narrow, by our tests.", "r²SCAN can choose the wrong magnetic order, or give one to a crystal that really has none."], "caution": "The crystal's structure or ground state is in some doubt; see the notes after the results.", "values": {"mean_linear_expansion_at_300_K_1e-6_per_K": 9.9, "expansion_by_axis_at_300_K_1e-6_per_K": {"a": 11.5, "b": 10.6, "c": 10.0}, "principal_expansions_at_300_K_1e-6_per_K": [6.0, 10.6, 13.3], "mean_linear_expansion_by_temperature_1e-6_per_K": {"100 K": 5.4, "200 K": 8.7, "300 K": 9.9, "400 K": 10.5, "500 K": 10.8, "700 K": 11.1, "1000 K": 11.3, "1300 K": 11.3}, "mean_linear_expansion_from_300_to_1000_K_1e-6_per_K": 10.9, "fully_quasi_harmonic_expansion_at_300_K_1e-6_per_K": 10.5, "mean_gruneisen_parameter_at_300_K": 1.4, "mean_frequency_by_third_of_the_modes_cm-1": {"lowest": 124, "middle": 296, "highest": 614}, "gruneisen_parameter_by_third_of_the_modes": {"lowest": 1.7, "middle": 1.4, "highest": 0.8}, "part_of_mean_expansion_by_third_of_the_modes_1e-6_per_K": {"lowest": 5.1, "middle": 3.7, "highest": 1.2}, "thermal_pressure_at_300_K_MPa_per_K": 3.4, "zero_point_swelling_percent_of_volume": 0.61, "volume_at_300_K_Å3_per_atom": 13.38, "density_at_300_K_g_per_cm3": 6.98, "static_bulk_modulus_GPa": 118, "bulk_modulus_at_0_K_GPa": 114, "bulk_modulus_at_300_K_GPa": 110, "heat_capacity_at_constant_pressure_at_300_K_J_per_K_mol_atoms": 19.6, "specific_heat_at_300_K_J_per_g_K": 0.349, "calculated_wavevectors": [{"at": "q = (1, 0, 0)", "percent_of_zone": 50.0, "modes_as_cm-1_and_gruneisen_parameter": [[50, 2.1], [50, 1.9], [54, 1.0], [54, 1.4], [60, 1.3], [77, 2.9], [77, 1.8], [84, 1.5], [88, 1.5], [93, 1.6], [108, 2.1], [108, 3.2], [111, 1.5], [113, 1.9], [114, 1.4], [117, 2.6], [117, 1.5], [123, 1.6], [124, 2.3], [126, 2.0], [127, 2.5], [130, 1.4], [137, 1.9], [139, 2.5], [140, 1.9], [149, 1.4], [155, 0.1], [156, 1.9], [163, 2.2], [165, 1.3], [166, 0.6], [170, 2.59], [176, 1.5], [179, 2.08], [181, 1.11], [181, 1.7], [195, 1.55], [196, 2.25], [196, 2.32], [203, 2.0], [211, 1.44], [214, 0.81], [224, 0.09], [230, 1.84], [230, 2.07], [232, 1.69], [233, 1.15], [251, 0.8], [251, 2.32], [264, 1.25], [266, 2.09], [283, 1.25], [296, 1.77], [300, 1.31], [300, 2.19], [300, 1.26], [304, 1.16], [313, 1.0], [320, 0.98], [330, 0.99], [331, 1.43], [341, 1.51], [352, 1.62], [357, 1.13], [358, 0.98], [368, 0.99], [368, 1.12], [379, 1.28], [380, 1.16], [381, 1.16], [385, 1.18], [387, 0.99], [392, 1.23], [402, 0.79], [408, 0.92], [426, 0.99], [429, 1.25], [439, 1.46], [441, 0.96], [441, 1.13], [470, 1.24], [475, 1.13], [476, 1.22], [477, 1.42], [501, 0.99], [504, 1.05], [537, 0.87], [551, 0.74], [554, 0.72], [569, 1.03], [580, 0.87], [589, 1.0], [704, 0.06], [711, 0.04], [719, 0.03], [728, 0.1], [729, 0.02], [737, 0.1], [746, 0.03], [759, 0.08], [785, 0.08], [786, 0.12], [818, 0.17], [846, 0.14], [856, 0.21], [857, 0.22], [860, 0.21], [878, 0.21]]}, {"at": "q = (1, 0, 1/2)", "percent_of_zone": 50.0, "modes_as_cm-1_and_gruneisen_parameter": [[68, 1.1], [68, 1.1], [75, 2.2], [75, 2.2], [84, 2.0], [84, 2.0], [92, 1.7], [92, 1.7], [97, 1.2], [97, 1.2], [100, 1.3], [100, 1.3], [104, 1.2], [104, 1.2], [109, 1.3], [109, 1.3], [121, 2.0], [121, 2.0], [124, 2.0], [124, 2.0], [139, 1.8], [139, 1.8], [145, 2.1], [145, 2.1], [150, 1.9], [150, 1.9], [155, 1.6], [155, 1.6], [167, 1.6], [167, 1.6], [170, 1.84], [170, 1.84], [182, 1.51], [182, 1.51], [184, 1.84], [184, 1.84], [195, 1.36], [195, 1.36], [203, 1.14], [203, 1.14], [208, 1.87], [208, 1.87], [235, 1.69], [235, 1.69], [239, 2.44], [239, 2.44], [250, 1.49], [250, 1.49], [275, 2.72], [275, 2.72], [282, 2.16], [282, 2.16], [303, 0.69], [303, 0.69], [314, 0.84], [314, 0.84], [315, 1.32], [315, 1.32], [329, 1.1], [329, 1.1], [337, 1.09], [337, 1.09], [363, 1.2], [363, 1.2], [371, 1.44], [371, 1.44], [377, 1.29], [377, 1.29], [387, 0.95], [387, 0.95], [392, 0.97], [392, 0.97], [408, 1.06], [408, 1.06], [411, 0.95], [411, 0.95], [417, 1.28], [417, 1.28], [443, 1.02], [443, 1.02], [471, 1.42], [471, 1.42], [486, 1.1], [486, 1.1], [498, 1.11], [498, 1.11], [512, 0.92], [512, 0.92], [541, 0.69], [541, 0.69], [572, 0.95], [572, 0.95], [697, 0.07], [697, 0.07], [738, 0.05], [738, 0.05], [746, 0.08], [746, 0.08], [755, 0.06], [755, 0.06], [788, 0.1], [788, 0.1], [821, 0.16], [821, 0.16], [852, 0.16], [852, 0.16], [856, 0.21], [856, 0.21]]}]}, "structure": {"cell": {"a": 16.542, "b": 11.184, "c": 5.421, "beta": 108.26}, "sites": [["Gd", "4e", 0, 0.1096, 0.25], ["Gd", "4e", 0, 0.6349, 0.25], ["Gd", "8f", 0.1689, 0.1166, 0.881], ["Mo", "8f", 0.1544, 0.3588, 0.4396], ["O", "8f", 0.073, 0.2367, 0.5862], ["O", "8f", 0.0808, 0.4668, 0.4848], ["O", "8f", 0.092, 0.0175, 0.0796], ["O", "8f", 0.1063, 0.2795, 0.1385], ["O", "8f", 0.2276, 0.2971, 0.736], ["O", "8f", 0.2337, 0.4469, 0.3619]], "relaxed_in": "r²SCAN", "starting_structure": "a calculated one from the Materials Project"}, "ground_state": {"method": "r²SCAN", "program": "dft", "energy_above_hull_meV_per_atom": 0, "magnetic_order": "antiferromagnetic", "kind_of_order_is_decided_in_this_method": false}, "notes_on_the_results": {"notes": ["As a check, a set that samples the zone more coarsely (one special wavevector, in a supercell of 72 atoms) gives a mean coefficient of 10.0 × 10⁻⁶/K and a mean Grüneisen parameter of 1.42, both at 300 K. In one direction the two sets' coefficients differ by up to 0.3 × 10⁻⁶/K. Both sets were chosen from the lattice alone, since none of the learned potentials could guide the choice.", "In the coarser set of wavevectors, the Grüneisen parameters of the groups of modes differ by up to 0.08, and their mean frequencies by up to 2%.", "No mode at these wavevectors has a negative Grüneisen parameter.", "In so low a symmetry the expansion's principal directions needn't be the cell's axes. That of the lowest coefficient lies at 60° to a, 90° to b and 48° to c, and that of the highest at 30° to a, 90° to b and 42° to c. At the rate that holds at 300 K, β changes by +0.39° for each 1000 K.", "In DFT the crystal has no imaginary mode at the wavevectors that were calculated for these numbers, at the volume that it has at rest. But in the learned potential PET-OMat, which relaxes the structure in place of DFT, the crystal has an imaginary mode of 42i cm⁻¹ at rest or under a slight strain. None of the distortions that DFT tried, which a separate search in learned potentials chose and which were frozen in with nothing relaxed, lowers its energy by as much as 0.3 meV per atom. If it has a very soft mode after all, so few wavevectors miss what that adds.", "A separate calculation of its harmonic spectrum, by frozen waves, found no imaginary mode at its own wavevectors.", "The remaining notes are on the crystal's structure and ground state.", "The magnetic order is undecided, since the lowest states are too close to rank with confidence."]}, "run_times": {"this_property": ["The learned potential PET-OMat, relaxation, and quasi-harmonic phonons in supercells (36-atom unit cell): 5.7 min on 16 vCPUs (Intel Xeon).", "The learned potential PET-OMat, search for soft phonons and shears in small supercells, with nothing relaxed (36-atom unit cell, 6 irreducible q-points): 89 s on 4 vCPUs (Intel Xeon).", "The learned potential PET-MAD, search for soft phonons and shears in small supercells, with nothing relaxed (36-atom unit cell, 6 irreducible q-points): 2.4 min on 4 vCPUs (Intel Xeon).", "r²SCAN single point, 958 runs (spin-polarised): from 33 s (36 atoms, 45 k-points) to 9.5 min (72 atoms, 30 k-points) on 16 vCPUs, summing to 59 h.", "Together these used 945 vCPU-hours."]}}